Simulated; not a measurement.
{"formula": "C12H12Br2MnN4O2", "space_group": "C2/c", "property": "band gap", "method": {"name": "HSE06, without phonons or spin–orbit coupling", "program": "dft", "known_error": "We have no test on such magnets, and in our tests on 44 magnetic insulators of 3d metals HSE06 missed the measured gap by 0.7 eV on average."}, "notes": ["Whether the gap is direct is judged in the zone of the magnetic cell, which is twice as large as the crystal's primitive cell and folds its bands.", "Excitations within a partly filled d shell can absorb light far below this gap.", "The remaining notes are on the crystal's structure and ground state.", "r²SCAN+rVV10 can choose the wrong magnetic order, or give one to a crystal that really has none."], "values": {"band_gap_eV": 2.71, "gap_type": "direct", "least_direct_gap_eV": 2.71}, "structure": {"cell": {"a": 7.674, "b": 12.717, "c": 15.042, "beta": 100.27}, "sites": [["Mn", "4e", 0, 0.1342, 0.25], ["C", "8f", 0.0594, 0.3001, 0.4041], ["C", "8f", 0.1062, 0.1315, 0.6001], ["C", "8f", 0.1158, 0.2583, 0.0942], ["C", "8f", 0.1339, 0.3748, 0.4669], ["C", "8f", 0.191, 0.2061, 0.6603], ["C", "8f", 0.1954, 0.0908, 0.5354], ["O", "8f", 0.1676, 0.3576, 0.8622], ["N", "8f", 0.1458, 0.2599, 0.3413], ["N", "8f", 0.1664, 0.1782, 0.1438], ["H", "8f", 0.0252, 0.1053, 0.8933], ["H", "8f", 0.0612, 0.4034, 0.5175], ["H", "8f", 0.1249, 0.2402, 0.7114], ["H", "8f", 0.1344, 0.0338, 0.4859], ["H", "8f", 0.1498, 0.4158, 0.8182], ["H", "8f", 0.198, 0.2942, 0.0508], ["Br", "8f", 0.2392, 0.4955, 0.693]], "relaxed_in": "r²SCAN+rVV10", "starting_structure": "a measured one from the Crystallography Open Database"}, "ground_state": {"method": "r²SCAN+rVV10", "program": "dft", "energy_above_hull_meV_per_atom": 320, "band_gap_eV": 1.42, "magnetic_order": "antiferromagnetic"}, "notes_on_the_results": {"notes": ["The remaining notes are on the crystal's structure and ground state.", "Its volume ends 5% smaller than in the measured structure from which it began. The calculation leaves out thermal and zero-point expansion.", "The spins lie 7.4 Å or more apart and hardly couple, so they would be paramagnetic at all but the lowest temperatures."]}, "run_times": {"this_property": ["HSE06 single point with band energies (132 atoms, 9 k-points, bands at 3 k-points, spin-polarised): 4.2 min on 32 vCPUs (Intel Xeon)."]}}